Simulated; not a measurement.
{"series": "Exchange of Br in AlBr3 with a co-reactant, in the gas", "what_changes": "the co-reactant", "about": "These values are gathered from the members' own records, and the series may have further members that aren't given here. A pair of members is compared in the methods that have both. The methods disagree on it if two put it in opposite orders, each by more than any stated margin, and it's otherwise too close to tell if one is within that margin. Signs are counted likewise. A percentage is null where the mean size is within the margin. Agreement between methods doesn't show that they're right.", "quantities": [{"quantity": "the reaction's enthalpy at 298 K, in kJ/mol", "methods_and_checks": ["Single points, in Gaussian bases, on PBE0-D3(BJ) structures, with shared vibrational and spin–orbit terms. CCSD(T) is in a triple-zeta basis, with MP2's correction to quadruple zeta. A member may never have been made. The check that follows covers only the members that are marked as within it. On 30 measured exchange enthalpies (nearly all the mean, per ligand, of replacing all of a centre's halides, methyls or hydrides with HF or water), ωB97M-V is off by a mean of 5 kJ/mol (11%), and passes the marks that were set beforehand."], "members": [{"member": "HF, which leaves F on the centre and gives H–Br", "note": "It's within the check.", "ωB97M-V": -24.4, "PBE0-D3(BJ)": -14.9, "r²SCAN-D4": -25.7, "ωB97M(2)": -21.5, "CCSD(T)": -25.1}, {"member": "NH3, which leaves NH2 on the centre and gives H–Br", "ωB97M-V": 49.5, "PBE0-D3(BJ)": 55.5, "r²SCAN-D4": 51.9, "ωB97M(2)": 52.1, "CCSD(T)": 50.0}, {"member": "H2O, which leaves OH on the centre and gives H–Br", "ωB97M-V": 14.7, "PBE0-D3(BJ)": 22.7, "r²SCAN-D4": 14.5, "ωB97M(2)": 17.1, "CCSD(T)": 14.7}, {"member": "H2S, which leaves SH on the centre and gives H–Br", "ωB97M-V": 40.5, "PBE0-D3(BJ)": 38.1, "r²SCAN-D4": 39.3, "ωB97M(2)": 42.1, "CCSD(T)": 40.9}], "agreement": {"margin": 4.0, "all methods": {"on_each_member's_sign": {"agree": 4, "disagree": 0}, "on_each_pair's_order": {"agree": 6, "disagree": 0}}, "PBE0-D3(BJ) against ωB97M-V": {"on_each_member's_sign": {"agree": 4, "disagree": 0}, "on_each_pair's_order": {"agree": 6, "disagree": 0}, "mean_difference": 5.28, "mean_absolute_difference_as_percent_of_the_mean_size": 20.1, "mean_absolute_difference_in_changes_between_members_as_percent_of_their_mean_size": 15.2}, "r²SCAN-D4 against ωB97M-V": {"on_each_member's_sign": {"agree": 4, "disagree": 0}, "on_each_pair's_order": {"agree": 6, "disagree": 0}, "mean_difference": -0.075, "mean_absolute_difference_as_percent_of_the_mean_size": 4.0, "mean_absolute_difference_in_changes_between_members_as_percent_of_their_mean_size": 4.9}, "ωB97M(2) against ωB97M-V": {"on_each_member's_sign": {"agree": 4, "disagree": 0}, "on_each_pair's_order": {"agree": 6, "disagree": 0}, "mean_difference": 2.38, "mean_absolute_difference_as_percent_of_the_mean_size": 7.4, "mean_absolute_difference_in_changes_between_members_as_percent_of_their_mean_size": 1.7}, "CCSD(T) against ωB97M-V": {"on_each_member's_sign": {"agree": 4, "disagree": 0}, "on_each_pair's_order": {"agree": 6, "disagree": 0}, "mean_difference": 0.05, "mean_absolute_difference_as_percent_of_the_mean_size": 1.2, "mean_absolute_difference_in_changes_between_members_as_percent_of_their_mean_size": 1.6}}}, {"quantity": "the saddle point's enthalpy over the separate reactants at 298 K, in kJ/mol", "methods_and_checks": ["Single points, in Gaussian bases, on PBE0-D3(BJ) structures, with shared vibrational and spin–orbit terms. CCSD(T) is in a triple-zeta basis, with MP2's correction to quadruple zeta. A member may never have been made. The check that follows covers only the members that are marked as within it. A check on 9 measured activation energies (of β-hydride elimination from alkyls of B, Al and Ga, and of the decay of SiH4, Si2H6 and GeH4) missed its marks, as only 5 gave a saddle in PBE0. With ωB97M-V added for such saddles, 9 of the same cases give one, and ωB97M-V is off by a mean of 10 kJ/mol (6.3%), and most on Si2H6, whose saddle lies under its products. Its changes between like molecules are 83% off, and too few are clear for a verdict. Any complex of the two reactants isn't calculated here. Where a Lewis acid meets a base such as NH3 or H2O, the barrier from their complex can be higher by 100 kJ/mol or more."], "members": [{"member": "HF, which leaves F on the centre and gives H–Br", "note": "The saddle lies below the separate reactants, which first bind to each other. In enthalpy the saddle lies below the separate products, so parting those takes more than this barrier.", "ωB97M-V": -35.8, "PBE0-D3(BJ)": -38.8, "r²SCAN-D4": -51.6, "ωB97M(2)": -30.1, "CCSD(T)": -31.5}, {"member": "H2O, which leaves OH on the centre and gives H–Br", "note": "The saddle lies below the separate reactants, which first bind to each other. In enthalpy the saddle lies below the separate products, so parting those takes more than this barrier.", "ωB97M-V": -13.5, "PBE0-D3(BJ)": -10.5, "r²SCAN-D4": -17.1, "ωB97M(2)": -8.7, "CCSD(T)": -11.5}, {"member": "H2S, which leaves SH on the centre and gives H–Br", "note": "PBE0-D3(BJ) gave no saddle here that could be followed down to both sides, so for this barrier the structures and vibrations of the saddle and the reactants are ωB97M-V's. In enthalpy the saddle lies below the separate products, so parting those takes more than this barrier.", "ωB97M-V": 18.2, "PBE0-D3(BJ)": -2.2, "r²SCAN-D4": -1.1, "ωB97M(2)": 22.4, "CCSD(T)": 20.1}], "agreement": {"margin": 4.0, "all methods": {"on_each_member's_sign": {"agree": 2, "disagree": 0, "too_close_to_tell": 1}, "on_each_pair's_order": {"agree": 3, "disagree": 0}}, "PBE0-D3(BJ) against ωB97M-V": {"on_each_member's_sign": {"agree": 2, "disagree": 0, "too_close_to_tell": 1}, "on_each_pair's_order": {"agree": 3, "disagree": 0}, "mean_difference": -6.8, "mean_absolute_difference_as_percent_of_the_mean_size": 39.1, "mean_absolute_difference_in_changes_between_members_as_percent_of_their_mean_size": 43.3}, "r²SCAN-D4 against ωB97M-V": {"on_each_member's_sign": {"agree": 2, "disagree": 0, "too_close_to_tell": 1}, "on_each_pair's_order": {"agree": 3, "disagree": 0}, "mean_difference": -12.9, "mean_absolute_difference_as_percent_of_the_mean_size": 57.3, "mean_absolute_difference_in_changes_between_members_as_percent_of_their_mean_size": 29.1}, "ωB97M(2) against ωB97M-V": {"on_each_member's_sign": {"agree": 3, "disagree": 0}, "on_each_pair's_order": {"agree": 3, "disagree": 0}, "mean_difference": 4.9, "mean_absolute_difference_as_percent_of_the_mean_size": 21.8, "mean_absolute_difference_in_changes_between_members_as_percent_of_their_mean_size": 2.8}, "CCSD(T) against ωB97M-V": {"on_each_member's_sign": {"agree": 3, "disagree": 0}, "on_each_pair's_order": {"agree": 3, "disagree": 0}, "mean_difference": 2.73, "mean_absolute_difference_as_percent_of_the_mean_size": 12.1, "mean_absolute_difference_in_changes_between_members_as_percent_of_their_mean_size": 4.4}}}]}